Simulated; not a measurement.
{"formula": "Sc2RuGe2", "space_group": "Immm", "property": "band gap", "method": {"name": "HSE06, without phonons or spin–orbit coupling", "program": "dft", "known_error": "In our tests HSE06 closed several narrow gaps, of up to 0.3 eV, and an optical one of 0.75 eV. A zero can also be false where the real crystal has a lower symmetry."}, "structure": {"cell": {"a": 3.997, "b": 5.379, "c": 8.211}, "sites": [["Sc", "4i", 0, 0, 0.2914], ["Ru", "2b", 0, 0.5, 0.5], ["Ge", "4g", 0, 0.2708, 0]], "relaxed_in": "r²SCAN", "starting_structure": "a calculated one from the Alexandria database"}, "values": {"band_gap_eV": 0.0}, "ground_state": {"method": "r²SCAN", "program": "dft", "energy_above_hull_meV_per_atom": 91, "band_gap_eV": 0.0, "magnetic_order": "none"}, "notes_on_the_results": {"notes": ["The remaining notes are on the crystal's structure and ground state.", "Another structure of this formula, one from Alexandria in space group P4/mbm, lies 71 meV per atom below the crystal."]}, "run_times": {"this_property": ["HSE06 single point with band energies (5 atoms, 256 k-points, bands at 8 k-points): 27 s on 16 vCPUs (Intel Xeon)."]}}